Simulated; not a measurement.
{"formula": "Na3U3TaN8", "space_group": "R-3m", "property": "effective masses", "method": {"name": "r²SCAN without spin–orbit coupling or phonons, as the bare bands' conductivity masses, averaged over each edge's carriers at 300 K", "program": "The DFT code and BoltzTraP2 26.3.1"}, "notes": ["A carrier's mass is the harmonic mean over directions.", "The distance to the next band is the least at one k-point, among the states within 0.1 eV of the edge.", "The masses are averaged over magnetic domains.", "The moments are held in their order, which a real crystal may have lost at 300 K. Another order, even of nearly the same energy, can halve or double a heavy mass.", "Values are capped at 50 mₑ. A heavier mass is only rough, and the interpolation's noise can make it far too light.", "In reality an actinide's 5f bands are much changed by spin–orbit coupling and by correlation, which are left out, so the figures for any edge that is made of them are only a rough guide.", "The remaining notes are on the crystal's structure and ground state.", "A partly filled 5f shell has several states in r²SCAN, and a calculation can end in one that is up to 0.1 eV per atom above the lowest, with another gap and another ranking of the magnetic orders. In our tests against measurement, r²SCAN bound U₂N₃ too strongly, by 0.12 to 0.15 eV per atom, though it had UN's formation energy right.", "The ground state's moments on uranium are the spins alone, without the orbital moments that spin–orbit coupling brings. The real moments on uranium, and their order, may be quite different, or they may vanish.", "r²SCAN puts the filled 5f levels of uranium too high and the empty ones too low, so the real gap may be much wider than r²SCAN's.", "The ground state's two gaps alone don't show whether spin–orbit coupling has inverted the bands.", "With spin–orbit coupling a gap in r²SCAN is usually too narrow, unless the bands are inverted, so it needn't be nearer the real one than the gap without.", "r²SCAN can choose the wrong magnetic order, or give one to a crystal that really has none."], "caution": "Some of these results are doubtful; see the notes after them.", "values": {"electron_mass_mₑ": 20, "electron_masses_by_direction_mₑ": {"in the ab plane": 14, "along c": "over 50"}, "electron_density_of_states_mass_mₑ": 15, "effective_density_of_conduction_states_at_300_K_per_cm3": 1.5e+21, "distance_to_the_next_conduction_band_of_its_spin_eV": 0.0, "hole_mass_mₑ": 37, "hole_masses_by_direction_mₑ": {"in the ab plane": 42, "along c": 30}, "hole_density_of_states_mass_mₑ": 27, "effective_density_of_valence_states_at_300_K_per_cm3": 3.5e+21, "distance_to_the_next_valence_band_of_its_spin_eV": 0.0}, "structure": {"cell": {"a": 6.792, "c": 16.988}, "sites": [["Na", "9d", 0.5, 0, 0.5], ["U", "9e", 0.5, 0, 0], ["Ta", "3a", 0, 0, 0], ["N", "6c", 0, 0, 0.2703], ["N", "18h", 0.1597, 0.8403, 0.0591]], "relaxed_in": "r²SCAN", "starting_structure": "a calculated one from the Alexandria database"}, "ground_state": {"method": "r²SCAN", "program": "dft", "energy_above_hull_meV_per_atom": 96, "magnetic_order": "antiferromagnetic"}, "notes_on_the_results": {"notes": ["Spin–orbit coupling, which is left out, takes much of r²SCAN's gap, so the real masses may be far from these, and even several times lighter.", "Electrons: 13.8 mₑ in the ab plane and 210 along c, with a harmonic mean of 20.1. Their density-of-states mass, with all bands and valleys, is 15.2 mₑ. At the edge's own wavevector, the next band of its spin lies 0.06 eV higher. Among the states within 0.1 eV of the edge, that vertical distance falls to zero.", "The gap of these bands, 0.59 eV, is well under HSE06's, 2.24, so their edges may be other states than the real ones, or have other shapes.", "The magnetic cell is twice as large as the crystal's primitive cell. That folds the bands, so the next band can be the same one, brought from another wavevector.", "The remaining notes are on the crystal's structure and ground state.", "In its magnetic order, a distortion strains the crystal by up to 0.4% and shifts atoms by up to 0.06 Å, which is averaged out in the structure that is given."], "on_the_method": {"known_error": "We have no test on magnets or on bands as narrow as its electrons' and holes', whose masses depend strongly on the functional, and whose real carriers often hop as small polarons."}}, "run_times": {"this_property": ["r²SCAN single point with band energies, 5 runs (30 atoms, 256 k-points, spin-polarised): from 92 s (bands at 1 k-point) to 5.2 min (bands at 320 k-points) on 16 vCPUs (Intel Xeon), summing to 17 min.", "BoltzTraP2, band interpolation and Boltzmann transport (30 atoms, 20 bands, 186 irreducible k-points): 5 s on 4 vCPUs (Intel Xeon).", "Together these used 4.6 vCPU-hours."]}}